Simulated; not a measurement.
{"material": "I4/mmm Hf₃Te₂(001) on I4/mcm Ir₃Si(001)", "family": "joints between two conductors", "design": {"substrate": "Ir3Si", "film": "Hf3Te2", "fit": 1}, "method": "One abrupt interface between two stoichiometric slabs in vacuum, at 0 K, with the film strained to the substrate. Indices are on the axes of each space group's standard setting. Each crystal was relaxed beforehand in r²SCAN+rVV10 in VASP. The learned potential PET-MAD ranked its faces and endings, and with D3 chose the arrangement, and but for magnetic metals and some other magnets set the film's thinning and inner displacements and each slab's far face, which DFT holds as they are. r²SCAN+rVV10 in our DFT code (PAW, 480 eV, dipole correction) relaxed up to 6 Å on each side of the interface, and the same atoms of each slab alone, for up to three pairs of endings. The values are those of the pair with the highest work of separation less the cost of its two cuts, which is the potential's less what the bare slabs gain in DFT.", "check_against_measurements": {"summary": "The works were compared with published values for 30 pairs. The 6 pairs of solid elements, whose values rest on estimated surface energies, were 0.27 J/m² off (root mean square), but the 24 of a metal on a carbide, nitride or boride, mostly measured as liquid drops and then raised by 28% (the median by which the solid metals' calculated surface energies exceed their liquids' measured surface tensions), were 1.3 J/m² too high on average, and their differences hardly beat predicting none (1.15 against 1.26 J/m²). The work functions of 41 faces, nearly all of elements, were 0.31 eV off, and 0.11 eV too low on average. Works between other compounds, and the distance, are unchecked. About a fifth of the library was added after this comparison: most of its magnets, ordered alloys and semimetals, every crystal of over 24 atoms, and those with Pr, Nd or a noble gas.", "properties": {"work of separation": {"bar": "missed, with an error in a change of 1.18 J/m², against a bar of 0.45 and 1.44 for predicting no change", "least_change_taken_as_resolved": "1.45 J/m²"}, "contact potential": {"bar": "missed, with an error in a change of 0.41 eV, against a bar of 0.30 and 0.82 for predicting no change", "least_change_taken_as_resolved": "0.45 eV"}}}, "warnings": ["Nothing tests how far the two crystals would react in time, or whether this interface could be grown. Other faces, endings or oxygen contents can give very different values."], "substrate": {"formula": "Ir3Si", "space_group": "I4/mcm", "lattice_lengths_A": [5.228, 5.228, 7.962], "face": "(001)", "cells_in_the_ending": 1, "outer_planes_before_relaxing": "Ir₄, Ir₂Si₂ at 2.0 Å", "on_the_relaxed_bare_face": "each element's outermost atom lies at a depth of 0.0 Å for Ir and 1.9 Å for Si", "bare_work_function_eV": 5.33}, "film": {"formula": "Hf3Te2", "space_group": "I4/mmm", "lattice_lengths_A": [3.68, 3.68, 18.276], "face": "(001)", "cells_in_the_ending": 1, "outer_planes_before_relaxing": "Te, Hf at 1.3 Å", "on_the_relaxed_bare_face": "each element's outermost atom lies at a depth of 0.0 Å for Te and 1.3 Å for Hf", "note": "The lattice lengths are the unstrained crystal's, and the bare levels the strained film's.", "bare_work_function_eV": 4.14}, "fit": "2 cells of Hf₃Te₂(001) on 1 of Ir₃Si(001), with [110] along [100], in 27.3 Å² and 44 atoms; the film is strained by +0.4% and +0.4% in the plane and −0.1% along its normal", "values": {"work_of_separation_J_per_m2": 2.06, "shortest_distance_across_A": 2.75, "contact_potential_eV": -1.2}, "standard_errors": {}, "definitions": {"work_of_separation_J_per_m2": "The energy to part the interface into two relaxed slabs, with the film still strained.", "shortest_distance_across_A": "The shortest distance between an atom of the substrate and one of the film.", "contact_potential_eV": "The film's work function less the substrate's, on the bare faces that join."}, "search": ["the learned potential PET-MAD, with D3's dispersion, relaxed 32 placings of 2 pairs of endings, and has a work of separation of 1.69 J/m² for this one", "Ir₃Si ends, before relaxing and in one cell of its face, in Ir₄, Ir₂Si₂ at 2.0 Å", "Hf₃Te₂ ends, before relaxing and in one cell of its face, in Te, Hf at 1.3 Å"], "other_endings": ["in the same DFT with Ir₃Si ending in Ir₂Si₂, Ir₄ at 2.0 Å, which ranks 0.83 J/m² behind: contact potential −0.72 eV and work of separation 1.22 J/m², with a bare work function of 4.86 eV for Ir₃Si and Te–Ir nearest across (its joined cell's furthest atom, of Si, moved 0.21 Å)"], "bonding": "shortest distance across 2.75 Å (Te–Ir, the film's atom first); contacts within 1.17 times their covalent radii and 0.7 Å of both atoms' shortest: Te–Ir 29.3 per nm² at 2.75 Å", "structure": {"cell_A": [[5.228, 0.0, 0.0], [0.0, 5.228, 0.0], [0.0, 0.0, 40.32]], "symbols": "Ir Ir Si Si Ir Ir Ir Ir Ir Ir Si Si Ir Ir Ir Ir Ir Ir Si Si Ir Ir Ir Ir Te Hf Hf Hf Te Te Hf Hf Hf Te Te Hf Hf Hf Te Te Hf Hf Hf Te", "substrate_atoms": 24, "positions_from_the_learned_potential_A": [[2.62, 2.61, 6.74], [5.23, 5.22, 6.74], [2.62, 5.23, 6.7], [0.0, 2.61, 6.7], [4.25, 1.63, 8.71], [0.98, 3.59, 8.71], [3.59, 4.24, 8.71], [1.63, 0.98, 8.71], [0.0, 0.0, 10.69], [2.61, 2.61, 10.69], [5.23, 2.61, 10.69], [2.61, 5.23, 10.69], [1.64, 4.25, 12.68], [3.59, 0.98, 12.68], [0.98, 1.64, 12.68], [4.25, 3.59, 12.68], [2.62, 2.61, 14.67], [0.01, 0.0, 14.67], [2.59, 0.01, 14.64], [5.22, 2.61, 14.64], [4.27, 1.67, 16.61], [0.95, 3.57, 16.6], [3.56, 4.28, 16.59], [1.66, 0.96, 16.62], [2.61, 0.01, 33.62], [2.61, 2.62, 32.3], [2.61, 0.01, 30.63], [2.61, 2.62, 28.93], [2.61, 0.01, 27.62], [2.61, 2.62, 24.53], [2.61, 0.01, 23.22], [2.61, 2.61, 21.54], [2.6, 0.01, 19.86], [2.61, 2.62, 18.64], [5.22, 2.62, 33.62], [5.22, 0.01, 32.3], [5.22, 2.62, 30.63], [5.22, 0.01, 28.93], [5.22, 2.62, 27.62], [5.22, 0.01, 24.53], [5.22, 2.62, 23.22], [5.22, 0.01, 21.54], [5.22, 2.62, 19.86], [5.22, 0.0, 18.64]], "relaxed_positions_A": [[2.62, 2.61, 6.74], [5.23, 5.22, 6.74], [2.62, 5.23, 6.7], [0.0, 2.61, 6.7], [4.25, 1.63, 8.71], [0.98, 3.59, 8.71], [3.59, 4.24, 8.71], [1.63, 0.98, 8.71], [0.0, 0.0, 10.69], [2.61, 2.61, 10.69], [5.23, 2.61, 10.69], [2.61, 5.23, 10.69], [1.65, 4.26, 12.67], [3.58, 0.97, 12.67], [0.97, 1.65, 12.67], [4.26, 3.58, 12.67], [2.61, 2.61, 14.66], [0.0, 0.0, 14.66], [2.61, 0.01, 14.63], [5.23, 2.61, 14.63], [4.29, 1.68, 16.62], [0.94, 3.55, 16.62], [3.55, 4.29, 16.61], [1.67, 0.94, 16.62], [2.61, 0.0, 33.59], [2.61, 2.62, 32.27], [2.61, 0.0, 30.6], [2.61, 2.62, 28.9], [2.61, 0.0, 27.59], [2.61, 2.62, 24.5], [2.61, 0.0, 23.19], [2.61, 2.62, 21.5], [2.61, 0.0, 19.82], [2.61, 2.62, 18.59], [5.22, 2.61, 33.59], [5.22, 0.0, 32.27], [5.23, 2.62, 30.6], [5.23, 0.0, 28.9], [5.22, 2.62, 27.59], [5.22, 0.0, 24.5], [5.22, 2.62, 23.19], [5.22, 0.0, 21.5], [5.22, 2.62, 19.82], [5.22, 0.0, 18.59]], "largest_force_eV_per_A": 0.019}, "run_times": ["structure search with the learned potential PET-MAD and D3 (44 atoms): 86 s on 16 vCPUs (AMD EPYC).", "r²SCAN+rVV10 relaxation of a slab in our DFT code, 5 runs (20 to 44 atoms): 53 to 105 s each on 16 vCPUs (AMD EPYC, Intel Xeon).", "r²SCAN+rVV10 single point of a slab in our DFT code, 5 runs (20 to 44 atoms): 31 to 134 s each on 16 vCPUs (AMD EPYC, Intel Xeon)."]}